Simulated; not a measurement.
{"formula": "Zr2PdAu3Al2", "space_group": "P3m1", "property": "optical response and colour of a metal", "method": {"name": "r²SCAN", "program": "dft", "known_error": "In our tests on 21 metals, its reflectance near 633 nm missed the measured one by 4 percentage points in the median, but by 19 to 28 in copper, TiN and AuAl₂, and in an earlier test by 38 in VN."}, "notes": ["The spectrum is that of independent particles, without local fields or spin–orbit coupling. The free electrons' damping isn't calculated, but taken as 0.1 eV. The transitions between bands are smeared by 0.1 eV, and their lifetimes, which would smooth peaks and dips, are left out.", "A reflectance is a flat surface's at normal incidence, and the colour is that of its mirror reflection in daylight. They and ε are means over polarisations. The film is free-standing and has that mean ε, and the sunlight is AM1.5G. The sphere is far smaller than the wavelength, and a value for a range is a mean over photon energy. The dip is the lowest clear local minimum from 390 to 750 nm, and its place is only rough.", "r²SCAN puts the filled d bands of Au too high, so any transitions from them begin too low, in a true metal by some tenths of an eV.", "The lowest plasmon is taken as the first energy at which ε₁ rises through zero with an ε₂ under 2, or under 5 if that zero is sharp. The strongest peak of energy loss can lie far higher. Over 8 eV ε₁ often grazes zero, so the plasmon can be many eV wide, and another zero could have counted. Its energy hasn't been tested against measurement."], "values": {"unscreened_plasma_energy_of_free_electrons_eV": 3.18, "least_unscreened_plasma_energy_over_polarisations_eV": 2.07, "polarisation_of_plasmon_and_onset": "across c", "lowest_plasmon_eV": 13.41, "interband_onset_eV": null, "reflectance_percent": {"450 nm": 51, "550 nm": 48, "633 nm": 46, "650 nm": 45}, "permittivity_at_633_nm": {"ε1": 12, "ε2": 18}, "dip_in_reflectance": {"wavelength_nm": 720, "reflectance_percent": 43}, "interband_ε2": {"0.5 eV": 35, "0.75 eV": 20, "1 eV": 24, "1.25 eV": 22, "1.5 eV": 15, "2 eV": 18, "3 eV": 18, "5 eV": 12}, "colour_CIELAB": {"L*": 75, "a*": 0, "b*": -3, "C*": 3}, "sunlight_absorbed_by_an_opaque_piece_percent": 50, "daylight_through_a_10_nm_film_percent": 22, "width_of_hyperbolic_range_eV": 0.0, "absorption_of_a_small_sphere_in_water_um2_per_um3": {"400 to 700 nm": 11, "700 to 1350 nm": 5.9}, "mean_interband_ε2_from_800_to_2500_nm": 22}, "structure": {"cell": {"a": 4.405, "c": 8.62}, "sites": [["Zr", "1a", 0, 0, 0], ["Zr", "1b", "1/3", "2/3", 0.4962], ["Pd", "1a", 0, 0, 0.3269], ["Au", "1a", 0, 0, 0.6533], ["Au", "1b", "1/3", "2/3", 0.1674], ["Au", "1b", "1/3", "2/3", 0.8403], ["Al", "1c", "2/3", "1/3", 0.2647], ["Al", "1c", "2/3", "1/3", 0.7461]], "relaxed_in": "r²SCAN", "starting_structure": "a calculated one from the Open Quantum Materials Database"}, "ground_state": {"method": "r²SCAN", "program": "dft", "energy_above_hull_meV_per_atom": 49, "magnetic_order": "none"}, "notes_on_the_results": {"notes": ["The free electrons' plasma energy is 3.18 eV (3.6 across c and 2.1 along c). The plasmon is given for light polarised across c, where the crystal conducts best. That polarisation's ε₁ first rises through zero at 0.69 eV, but with an ε₂ of 20 that is too damped to count as a plasmon. The lowest zero that is sharp, or has little loss, is the plasmon at 13.41 eV.", "Up to 8 eV, the mean ε₂ of the transitions between bands has local peaks of 24 at 1.0 eV, 21 at 2.5 eV and 12 at 5.0 eV. For light polarised across c, the ε₂ of the transitions between bands is already over 1 at 0.3 eV, the lowest energy that is looked at, so no onset is given. A clear window, in which it stays under 1 just above the plasmon, is looked for only where the plasmon lies under 5 eV.", "At 633 nm, depending on the polarisation, it reflects 43% across c and 52% along c, a contrast of 10 points by the unrounded values.", "Between 0.5 and 5 eV, a small sphere of it in water absorbs with its most prominent peak at 1.48 eV, where its cross-section for each volume is 7.9 μm² per μm³ and ε is 2.5 + 14i for the polarisation that absorbs most. By 5 eV that cross-section has risen further, to 40. The sphere's plasmon needs ε₁ near −3.5 and a small ε₂.", "From 3.29 eV to 3.99 eV, ε₁ is negative for one polarisation and positive for another, and that is the widest of several such stretches. But to count as hyperbolic it has to be larger in size than ε₂ in both, and no such range is 0.05 eV wide. Within that stretch it comes nearest at 3.68 eV, where ε is 2.9 + 9.7i across c and −2.4 + 9.6i along c."]}, "run_times": {"this_property": ["r²SCAN single point with independent-particle optics (8 atoms, 500 k-points, 112 bands, k·p interpolation between the k-points): 96 s on 4 vCPUs (AMD EPYC)."]}}